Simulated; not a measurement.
{"formula": "Ca3As2P", "space_group": "P-62m", "property": "lattice thermal conductivity", "of": {"temperature_K": 300}, "method": {"name": "the phonons' Boltzmann equation with three-phonon, four-phonon and isotope scattering, and wave-like tunnelling between branches, on forces from r²SCAN+rVV10", "program": "The DFT code, phono3py 4.13 and FourPhonon 1.3, with our own scripts for the force constants", "known_error": "In our test of r²SCAN near 300 K on 44 crystals that are bonded in three dimensions, it lay typically 13% above single crystals' measured values and 50% above polycrystals', and one in ten was off by a factor of 2."}, "notes": ["The crystal is taken as perfectly ordered, and any mixing of its elements on one kind of site, as in a solid solution, would usually lower the conductivity, and greatly if their masses differ widely.", "The conductivity is a mean over directions, for the perfect lattice as it is at 0 K, whether or not that survives to this temperature.", "The force constants were fitted to the forces in 90 randomly displaced supercells, with Born charges found by perturbation theory with r²SCAN.", "The strongest bonds set the cubic forces' share, which says little of a loosely held atom.", "The carriers' medians are weighted by the heat that each mode carries, and that of the free path needn't be the product of the other two. These medians follow whichever modes still carry the heat, so more scattering can raise them.", "Branches are counted from the lowest at each wavevector.", "The phonons' mesh has 891 wavevectors, and a listed mode's share of the heat is that of all its equivalent wavevectors together. The modes nearest Γ also stand for the longer waves that the mesh misses, so their shares, and those of the lowest frequencies, depend on the mesh.", "Tunnelling between branches is in the conductivity, and is left out of the shares of the heat and of the medians.", "An element's sites are numbered in the order in which the structure lists them.", "Wavevectors q are in the reciprocal axes of the conventional cell."], "caution": "The crystal's structure or ground state is in some doubt; see the notes after the results.", "values": {"conductivity_W_per_m_K": 4.8, "conductivity_by_axis_W_per_m_K": {"a": 4.5, "b": 4.5, "c": 5.3}, "isotopically_pure_conductivity_W_per_m_K": 4.8, "conductivity_in_100_nm_grains_W_per_m_K": 3.0, "conductivity_by_axis_within_one_100_nm_grain_W_per_m_K": {"a": 2.7, "b": 2.7, "c": 3.5}, "frequency_below_which_heat_is_carried_in_100_nm_grains_cm-1": {"50%": 76, "90%": 183}, "percent_of_heat_by_the_lowest_three_branches_in_100_nm_grains": 64, "lattice_thermal_diffusivity_mm2_per_s": 3.1, "isochoric_heat_capacity_MJ_per_m3_K": 1.53, "heat_carriers": {"median_free_path_nm": 43, "median_speed_km_per_s": 3.0, "median_lifetime_ps": 14, "percent_of_heat_capacity_that_carries_half_the_heat": 0.97}, "frequency_below_which_heat_is_carried_cm-1": {"50%": 58, "90%": 150}, "percent_of_heat_by_frequency_cm-1": {"0 to 20": 7, "20 to 40": 28, "40 to 60": 20, "60 to 80": 15, "80 to 100": 11, "100 to 120": 6, "120 to 140": 1, "140 to 160": 3, "160 to 180": 2, "180 to 200": 3, "over 200": 4}, "percent_of_heat_by_branch": {"1": 21, "2": 26, "3": 29, "4": 2, "5": 5, "6": 2, "7 to 36": 15}, "modes_that_carry_the_most_heat": [{"branch": 2, "at": "q = (1/9, 0, 1/11)", "equivalent_wavevectors": 12, "frequency_cm-1": 25, "speed_km_per_s": 3.3, "lifetime_ps": 120, "percent_of_heat": 8.1}, {"branch": 3, "at": "q = (1/9, 0, 0)", "equivalent_wavevectors": 6, "frequency_cm-1": 30, "speed_km_per_s": 5.4, "lifetime_ps": 67, "percent_of_heat": 7.0}, {"branch": 1, "at": "q = (1/9, 0, 0)", "equivalent_wavevectors": 6, "frequency_cm-1": 17, "speed_km_per_s": 3.1, "lifetime_ps": 120, "percent_of_heat": 4.2}, {"branch": 3, "at": "q = (0, 0, 1/11)", "equivalent_wavevectors": 2, "frequency_cm-1": 30, "speed_km_per_s": 5.6, "lifetime_ps": 99, "percent_of_heat": 3.9}, {"branch": 3, "at": "q = (1/9, 0, 1/11)", "equivalent_wavevectors": 12, "frequency_cm-1": 42, "speed_km_per_s": 5.3, "lifetime_ps": 14, "percent_of_heat": 2.4}, {"branch": 1, "at": "q = (1/9, 0, 1/11)", "equivalent_wavevectors": 12, "frequency_cm-1": 24, "speed_km_per_s": 3.1, "lifetime_ps": 30, "percent_of_heat": 1.8}, {"branch": 3, "at": "q = (1/9, 1/9, 0)", "equivalent_wavevectors": 6, "frequency_cm-1": 52, "speed_km_per_s": 5.2, "lifetime_ps": 24, "percent_of_heat": 1.8}, {"branch": 2, "at": "q = (1/9, 1/9, 2/11)", "equivalent_wavevectors": 12, "frequency_cm-1": 46, "speed_km_per_s": 3.0, "lifetime_ps": 34, "percent_of_heat": 1.4}], "heat_capacity_weighted_anharmonic_linewidth_percent_of_frequency": 1.2, "cubic_forces_at_classical_thermal_displacements_percent_of_harmonic": 20, "four_phonon_percent_of_heat_carrying_phonons_scattering": 5, "tunnelling_percent_of_conductivity": 4}, "structure": {"cell": {"a": 7.751, "c": 5.824}, "sites": [["Ca", "3f", 0.3063, 0, 0], ["Ca", "3g", 0.6519, 0, 0.5], ["As", "4h", "1/3", "2/3", 0.2181], ["P", "2e", 0, 0, 0.3051]], "relaxed_in": "r²SCAN+rVV10", "starting_structure": "a calculated one, made by putting other elements into a structure from the Materials Project or the Crystallography Open Database and relaxing it with the learned potential PET-OMat"}, "ground_state": {"method": "r²SCAN+rVV10", "program": "dft", "energy_above_hull_meV_per_atom": 0, "magnetic_order": "none"}, "notes_on_the_results": {"notes": ["The conductivity would be 5% higher without four-phonon scattering, and unchanged in the relaxation-time approximation.", "Our own correction for the longest sound waves, which phono3py's mesh samples poorly, gives 12% of the conductivity.", "The grains' walls are taken to scatter every phonon. The conductivity in grains includes 0.18 W/(m K) of tunnelling, which was calculated again with the walls' scattering added to the modes' widths. The values by axis within one grain include tunnelling.", "Tunnelling isn't calculated again for the mean values without four-phonon scattering and with one isotope of each element, but is held at 0.18 W/(m K).", "By the fitted force constants, the lowest optical mode at Γ is 96 cm⁻¹, moving the atoms mostly along c, with 100% of its kinetic energy on As; and the lowest mode of the waves that double the cell, at M, is 68 cm⁻¹, moving the atoms mostly along c, with 79% of its kinetic energy on As and 21% on Ca (12% on Ca2). A mode can be low because its atoms are heavy, so these shares needn't show which atom is held most loosely.", "A separate calculation of its harmonic spectrum, by frozen waves, found no imaginary mode at its own wavevectors.", "The remaining notes are on the crystal's structure and ground state.", "In r²SCAN+rVV10, a gap as narrow as this crystal's is often half the real one, or less."]}, "run_times": {"this_property": ["Drawing of randomly displaced supercells: 2 s on 4 vCPUs (AMD EPYC).", "r²SCAN+rVV10 single point, 94 runs: from 14 s (36 atoms, 20 k-points) to 87 s (60 atoms, 36 k-points) on 16 vCPUs, summing to 53 min.", "r²SCAN DFPT permittivity and Born charges with their ground state (12 atoms, 96 k-points, 1,400-point k-mesh for the density and further k-points of its own for the field's response): 3.0 min on 16 vCPUs (AMD EPYC).", "phono3py and FourPhonon, phonon Boltzmann transport with three-phonon scattering and randomly sampled four-phonon processes, after a fit of force constants to given forces (12 atoms, 891 three-phonon q-points): 3.6 min on 16 vCPUs (Intel Xeon).", "Together these used 16 vCPU-hours."]}}